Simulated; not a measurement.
{"formula": "MnPSe3", "space_group": "C2/m", "property": "magnetocrystalline anisotropy and orbital moments", "method": {"name": "r²SCAN with spin–orbit coupling, in the projected form, by second variation", "program": "dft", "known_error": "On insulators with first-row d³ or high-spin d⁵ ions in our tests, it missed the measured anisotropy by up to 0.35 meV per magnetic atom. On eight of those in the DFT code, second variation missed by up to 0.13 meV, which was half of that crystal's measured value, and gave the wrong sign for one with a tiny anisotropy. r²SCAN has no unique form for spins that can tilt. On 60 random magnets with small cells, in the DFT code but with older PAW data and coarser k-meshes, the spin–orbit part in its multicollinear form, which we trust less, differed from the projected form's by a median of 21%, and had the other sign for 6. In the projected form, second variation came within 10% of self-consistent runs for 56 of the 58 of those that had both."}, "notes": ["The anisotropy is for 0 K, and includes the dipolar energy. We haven't tested the orbital moments against measurements.", "The remaining notes are on the crystal's structure and ground state.", "Without a U, the gap in r²SCAN+rVV10 of a compound with moments on an open d shell can be several times too narrow.", "r²SCAN+rVV10 can choose the wrong magnetic order, or give one to a crystal that really has none."], "caution": "Some of these results are doubtful; see the notes after them.", "structure": {"cell": {"a": 6.347, "b": 11.002, "c": 7.074, "beta": 107.01}, "sites": [["Mn", "4g", 0, 0.1673, 0], ["P", "4i", 0.4463, 0, 0.8356], ["Se", "4i", 0.2483, 0, 0.2501], ["Se", "8j", 0.2483, 0.3336, 0.2515]], "relaxed_in": "r²SCAN+rVV10", "starting_structure": "a calculated one from the Open Quantum Materials Database"}, "values": {"anisotropy_constant_MJ_per_m3": 0.0039, "anisotropy_energy_meV_per_magnetic_atom": 0.0029, "hard_axis": "[0.31 0 1]", "direction_is_clear_of_the_known_error": false, "orbital_moments_μB": {"spins along b": {"Mn": 0.015}, "spins along [1 0 0.01]": {"Mn": 0.015}}}, "ground_state": {"method": "r²SCAN+rVV10", "program": "dft", "energy_above_hull_meV_per_atom": 0, "magnetic_order": "antiferromagnetic"}, "notes_on_the_results": {"notes": ["In the calculated order, spins are opposed in all of the Mn–Mn pairs at 3.66 Å and in all at 3.68 Å. The real crystal's pattern can be another.", "Spin–orbit coupling is added to the collinear state by second variation. In r²SCAN the spin moments within atomic spheres are Mn ±4.38 μB. Without spin–orbit coupling, and on a rough k-mesh, the gap is about 1.6 eV.", "The easiest direction comes out as b. Spins along [1 0 0.01] cost 0.0029 meV per magnetic atom more, and along [0.31 0 1], the hardest, 0.2564. The barrier between the first two is K = 0.0039 MJ/m³, to within about 0.0184 from the k-points and their smearing. K is too near its error, so which direction is easier isn't settled.", "In meV per magnetic atom, the energy along [1 0 0.01] less that along b is made of +0.0023 from spin–orbit coupling in second variation and +0.0006 from the dipolar fields between the atoms (without a sample's shape). Half the change in each element's spin–orbit energy is Mn +0.0025, P +0.0000, Se −0.0001. That splits what two elements cause together equally between them, and would add up to the first part if second order were exact.", "Orbital moments are means over a site's atoms, projected on orthogonalised (Löwdin) atomic orbitals, in second variation, and positive where parallel to the atom's spin.", "The dipolar part is summed over the spin density of the run without spin–orbit coupling. It leaves out each atom's field on itself, taking an atom to be all the points that lie nearest to it.", "In its projected form, r²SCAN sees the spin density only along the direction that is being tested, so a tilt of the spins away from that direction has no exchange field.", "The finest k-mesh has 1,215 points, with a smearing of 0.05 eV. The directions are compared by their free energies at that smearing. The PAW data and the cutoff, of 528 eV, are the defaults of the DFT code."]}, "run_times": {"this_property": ["r²SCAN single point (10 atoms, 45 k-points, spin-polarised): 23 s on 4 vCPUs (Intel Xeon).", "NumPy and SciPy, dipolar sum over the spin density: 9 s on 4 vCPUs (Intel Xeon).", "r²SCAN single point with force-theorem magnetic anisotropy, continued from the converged state, 2 runs (10 atoms, 45 k-points, spin-polarised): 3.4 min (360-point k-mesh for the non-self-consistent bands) and 7.5 min (1,215-point k-mesh for the non-self-consistent bands) on 4 vCPUs (Intel Xeon).", "Together these used 46 vCPU-minutes."]}}